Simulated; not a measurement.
{"formula": "InAlVCl6", "space_group": "P-31c", "property": "band gap", "method": {"name": "HSE06, without phonons or spin–orbit coupling", "program": "dft", "known_error": "In our tests on 44 magnetic insulators of 3d metals, HSE06 missed the measured gap, mostly an edge of absorption, by 0.7 eV on average, and was usually too wide."}, "notes": ["Whether the gap is direct is judged in the zone of the magnetic cell, which is twice as large as the crystal's primitive cell and folds its bands.", "Excitations within a partly filled d shell can absorb light far below this gap.", "HSE06 with spin–orbit coupling isn't set up here for magnets.", "Spin–orbit coupling, which is left out, may change this gap.", "The remaining notes are on the crystal's structure and ground state.", "r²SCAN+U+rVV10 can choose the wrong magnetic order, or give one to a crystal that really has none."], "values": {"band_gap_eV": 3.73, "gap_type": "indirect, but nearly direct", "least_direct_gap_eV": 3.76, "band_gap_with_spin_orbit_eV": null, "sizes_of_the_largest_moments_within_atomic_spheres_μB": {"V": 2.48}}, "structure": {"cell": {"a": 6.244, "c": 14.018}, "sites": [["In", "2b", 0, 0, 0], ["Al", "2c", "1/3", "2/3", 0.25], ["V", "2d", "2/3", "1/3", 0.25], ["Cl", "12i", 0.018, 0.3735, 0.1537]], "relaxed_in": "r²SCAN+U+rVV10 (U = 1 eV on V)", "starting_structure": "a calculated one from the Alexandria database"}, "ground_state": {"method": "r²SCAN+U+rVV10", "program": "dft", "energy_above_hull_meV_per_atom": 52, "band_gap_eV": 2.96, "magnetic_order": "antiferromagnetic"}, "run_times": {"this_property": ["HSE06 single point with band energies (36 atoms, 6 k-points, bands at 7 k-points, spin-polarised): 3.5 min on 32 vCPUs (Intel Xeon)."]}}